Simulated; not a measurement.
{"series": "A free film of ZrO2 with faces that come from the fluorite cube's {110}, 8 layers of cations thick, with its lattice free, bare", "what_changes": "the phase and its face", "about": "These values are gathered from the members' own records, and the series may have further members that aren't given here. A pair of members is compared in the methods that have both. The methods disagree on it if two put it in opposite orders, each by more than any stated margin, and it's otherwise too close to tell if one is within that margin. Signs are counted likewise. A percentage is null where the mean size is within the margin. Agreement between methods doesn't show that they're right.", "quantities": [{"quantity": "the mean surface energy of its two faces, in J/m²", "methods_and_checks": ["Single points, in VASP unless another code is named, on r²SCAN+rVV10 structures that the learned potential PET-MAD searched, at 0 K with static nuclei. One-shot HSE06 is HSE06's energy and levels on r²SCAN+rVV10's orbitals, without self-consistency. r²SCAN+rVV10's bare surface energies, as means over Wulff shapes, against 17 measured on oxides, nearly all by calorimetry on powders: 28% off on average (our mark is 25%), and 7 are too large in size; the changes between them are 79% off (mark 50%), and 37 of 49 go the right way. This missed our marks. The measurements disagree too: monoclinic ZrO2 has 3.45 J/m² by its heat of solution (Radha et al., 2009), and 1.93 by that of adsorbing water (Drazin and Castro, 2015). r²SCAN+rVV10's shifts of the outer atoms, against 18 from diffraction on TiO2, Al2O3, MgO and ZnO: 64% off on average (our mark is 40%), and 12 are too large in size; 16 of 18 have the right sign. This missed our marks. A search with twice the effort, from another seed, found a lower form, by over 0.02 J/m², in 0 of 40 bare films that keep their phase. The largest gain was 0.00 J/m², or 0% of their mean surface energy. The records give the forms so found, but a film with no such start may have missed as much."], "members": [{"member": "monoclinic (P2₁/c), (-101)", "r²SCAN+rVV10": 1.61, "r²SCAN": 1.417, "PBEsol": 1.299, "LDA": 1.49, "one-shot HSE06": 1.327, "HSE06": 1.326}, {"member": "monoclinic (P2₁/c), (011)", "r²SCAN+rVV10": 1.778, "r²SCAN": 1.57, "PBEsol": 1.469, "LDA": 1.665, "one-shot HSE06": 1.468, "HSE06": 1.468}, {"member": "monoclinic (P2₁/c), (110)", "r²SCAN+rVV10": 1.67, "r²SCAN": 1.449, "PBEsol": 1.342, "LDA": 1.541, "one-shot HSE06": 1.333, "HSE06": 1.332}, {"member": "polar orthorhombic (Pca2₁), (011)", "note": "It has left its phase, as it was cut."}, {"member": "polar orthorhombic (Pca2₁), (101)", "note": "It has left its phase, as it was cut, and its middle fits the polar orthorhombic (Pca2₁) crystal."}, {"member": "polar orthorhombic (Pca2₁), (110)", "r²SCAN+rVV10": 1.869, "r²SCAN": 1.634, "PBEsol": 1.515, "LDA": 1.721, "one-shot HSE06": 1.516, "HSE06": 1.514}, {"member": "tetragonal (P4₂/nmc), (100)", "note": "It has left its phase, as it was cut. DFT relaxed no start in that phase."}, {"member": "tetragonal (P4₂/nmc), (112)", "note": "It has left its phase, as it was cut, and its middle fits the monoclinic (P2₁/c) crystal."}], "agreement": {"margin": 0.02, "all methods": {"on_each_member's_sign": {"agree": 4, "disagree": 0}, "on_each_pair's_order": {"agree": 5, "disagree": 0, "too_close_to_tell": 1}}, "r²SCAN against r²SCAN+rVV10": {"on_each_member's_sign": {"agree": 4, "disagree": 0}, "on_each_pair's_order": {"agree": 6, "disagree": 0}, "mean_difference": -0.214, "mean_absolute_difference_as_percent_of_the_mean_size": 12.4, "mean_absolute_difference_in_changes_between_members_as_percent_of_their_mean_size": 15.7}, "PBEsol against r²SCAN+rVV10": {"on_each_member's_sign": {"agree": 4, "disagree": 0}, "on_each_pair's_order": {"agree": 6, "disagree": 0}, "mean_difference": -0.326, "mean_absolute_difference_as_percent_of_the_mean_size": 18.8, "mean_absolute_difference_in_changes_between_members_as_percent_of_their_mean_size": 17.2}, "LDA against r²SCAN+rVV10": {"on_each_member's_sign": {"agree": 4, "disagree": 0}, "on_each_pair's_order": {"agree": 6, "disagree": 0}, "mean_difference": -0.128, "mean_absolute_difference_as_percent_of_the_mean_size": 7.4, "mean_absolute_difference_in_changes_between_members_as_percent_of_their_mean_size": 12.9}, "one-shot HSE06 against r²SCAN+rVV10": {"on_each_member's_sign": {"agree": 4, "disagree": 0}, "on_each_pair's_order": {"agree": 5, "disagree": 0, "too_close_to_tell": 1}, "mean_difference": -0.321, "mean_absolute_difference_as_percent_of_the_mean_size": 18.5, "mean_absolute_difference_in_changes_between_members_as_percent_of_their_mean_size": 26.8}, "HSE06 against r²SCAN+rVV10": {"on_each_member's_sign": {"agree": 4, "disagree": 0}, "on_each_pair's_order": {"agree": 5, "disagree": 0, "too_close_to_tell": 1}, "mean_difference": -0.322, "mean_absolute_difference_as_percent_of_the_mean_size": 18.6, "mean_absolute_difference_in_changes_between_members_as_percent_of_their_mean_size": 27.2}}}, {"quantity": "the film's energy over the compound's usual crystal, in meV per cation", "methods_and_checks": ["Single points, in VASP unless another code is named, on r²SCAN+rVV10 structures that the learned potential PET-MAD searched, at 0 K with static nuclei. One-shot HSE06 is HSE06's energy and levels on r²SCAN+rVV10's orbitals, without self-consistency. r²SCAN+rVV10's bare surface energies, as means over Wulff shapes, against 17 measured on oxides, nearly all by calorimetry on powders: 28% off on average (our mark is 25%), and 7 are too large in size; the changes between them are 79% off (mark 50%), and 37 of 49 go the right way. This missed our marks. The measurements disagree too: monoclinic ZrO2 has 3.45 J/m² by its heat of solution (Radha et al., 2009), and 1.93 by that of adsorbing water (Drazin and Castro, 2015). r²SCAN+rVV10's shifts of the outer atoms, against 18 from diffraction on TiO2, Al2O3, MgO and ZnO: 64% off on average (our mark is 40%), and 12 are too large in size; 16 of 18 have the right sign. This missed our marks. A search with twice the effort, from another seed, found a lower form, by over 0.02 J/m², in 0 of 40 bare films that keep their phase. The largest gain was 0.00 J/m², or 0% of their mean surface energy. The records give the forms so found, but a film with no such start may have missed as much."], "members": [{"member": "monoclinic (P2₁/c), (-101)", "r²SCAN+rVV10": 444.5, "r²SCAN": 391.1, "PBEsol": 358.6, "LDA": 411.2, "one-shot HSE06": 366.3, "HSE06": 366.1}, {"member": "monoclinic (P2₁/c), (011)", "r²SCAN+rVV10": 526.1, "r²SCAN": 464.6, "PBEsol": 434.8, "LDA": 492.7, "one-shot HSE06": 434.4, "HSE06": 434.3}, {"member": "monoclinic (P2₁/c), (110)", "r²SCAN+rVV10": 502.1, "r²SCAN": 435.6, "PBEsol": 403.4, "LDA": 463.4, "one-shot HSE06": 400.9, "HSE06": 400.5}, {"member": "polar orthorhombic (Pca2₁), (011)", "note": "It has left its phase, as it was cut.", "r²SCAN+rVV10": 409.5, "r²SCAN": 349.6, "PBEsol": 310.4, "LDA": 362.6, "one-shot HSE06": 316.4, "HSE06": 314.9}, {"member": "polar orthorhombic (Pca2₁), (101)", "note": "It has left its phase, as it was cut, and its middle fits the polar orthorhombic (Pca2₁) crystal.", "r²SCAN+rVV10": 577.0, "r²SCAN": 524.0, "PBEsol": 492.0, "LDA": 539.6, "one-shot HSE06": 502.5, "HSE06": 502.2}, {"member": "polar orthorhombic (Pca2₁), (110)", "r²SCAN+rVV10": 576.7, "r²SCAN": 523.7, "PBEsol": 491.5, "LDA": 539.1, "one-shot HSE06": 501.9, "HSE06": 501.6}, {"member": "tetragonal (P4₂/nmc), (100)", "note": "It has left its phase, as it was cut. DFT relaxed no start in that phase.", "r²SCAN+rVV10": 409.2, "r²SCAN": 349.4, "PBEsol": 310.2, "LDA": 362.3, "one-shot HSE06": 316.6, "HSE06": 315.3}, {"member": "tetragonal (P4₂/nmc), (112)", "note": "It has left its phase, as it was cut, and its middle fits the monoclinic (P2₁/c) crystal.", "r²SCAN+rVV10": 441.1, "r²SCAN": 384.3, "PBEsol": 352.2, "LDA": 405.8, "one-shot HSE06": 355.6, "HSE06": 355.3}], "agreement": {"margin": 3.0, "all methods": {"on_each_member's_sign": {"agree": 8, "disagree": 0}, "on_each_pair's_order": {"agree": 26, "disagree": 0, "too_close_to_tell": 2}}, "r²SCAN against r²SCAN+rVV10": {"on_each_member's_sign": {"agree": 8, "disagree": 0}, "on_each_pair's_order": {"agree": 26, "disagree": 0, "too_close_to_tell": 2}, "mean_difference": -58.0, "mean_absolute_difference_as_percent_of_the_mean_size": 11.9, "mean_absolute_difference_in_changes_between_members_as_percent_of_their_mean_size": 6.9}, "PBEsol against r²SCAN+rVV10": {"on_each_member's_sign": {"agree": 8, "disagree": 0}, "on_each_pair's_order": {"agree": 26, "disagree": 0, "too_close_to_tell": 2}, "mean_difference": -91.6, "mean_absolute_difference_as_percent_of_the_mean_size": 18.9, "mean_absolute_difference_in_changes_between_members_as_percent_of_their_mean_size": 9.0}, "LDA against r²SCAN+rVV10": {"on_each_member's_sign": {"agree": 8, "disagree": 0}, "on_each_pair's_order": {"agree": 26, "disagree": 0, "too_close_to_tell": 2}, "mean_difference": -38.7, "mean_absolute_difference_as_percent_of_the_mean_size": 8.0, "mean_absolute_difference_in_changes_between_members_as_percent_of_their_mean_size": 7.5}, "one-shot HSE06 against r²SCAN+rVV10": {"on_each_member's_sign": {"agree": 8, "disagree": 0}, "on_each_pair's_order": {"agree": 26, "disagree": 0, "too_close_to_tell": 2}, "mean_difference": -86.5, "mean_absolute_difference_as_percent_of_the_mean_size": 17.8, "mean_absolute_difference_in_changes_between_members_as_percent_of_their_mean_size": 14.1}, "HSE06 against r²SCAN+rVV10": {"on_each_member's_sign": {"agree": 8, "disagree": 0}, "on_each_pair's_order": {"agree": 26, "disagree": 0, "too_close_to_tell": 2}, "mean_difference": -87.0, "mean_absolute_difference_as_percent_of_the_mean_size": 17.9, "mean_absolute_difference_in_changes_between_members_as_percent_of_their_mean_size": 14.5}}}, {"quantity": "the film's gap, in eV", "methods_and_checks": ["Single points, in VASP unless another code is named, on r²SCAN+rVV10 structures that the learned potential PET-MAD searched, at 0 K with static nuclei. One-shot HSE06 is HSE06's energy and levels on r²SCAN+rVV10's orbitals, without self-consistency. The crystals' ionisation energies in HSE06, one-shot or self-consistent, against 9 from photoemission on oxides and GaN: 7% off on average (our mark is 10%), and 3 are too large in size; the changes between them are 71% off (mark 50%), and 24 of 27 go the right way. This missed our marks. A search with twice the effort, from another seed, found a lower form, by over 0.02 J/m², in 0 of 40 bare films that keep their phase. The largest gain was 0.00 J/m², or 0% of their mean surface energy. The records give the forms so found, but a film with no such start may have missed as much. One-shot gaps are wider than self-consistent ones by 10% in TiO2, 32% in CeO2, and within 5% of them in our other compounds that had both."], "members": [{"member": "monoclinic (P2₁/c), (-101)", "r²SCAN+rVV10": 4.4, "one-shot HSE06": 5.6, "HSE06": 5.5}, {"member": "monoclinic (P2₁/c), (011)", "r²SCAN+rVV10": 4.28, "one-shot HSE06": 5.46, "HSE06": 5.37}, {"member": "monoclinic (P2₁/c), (110)", "r²SCAN+rVV10": 4.25, "one-shot HSE06": 5.43, "HSE06": 5.3}, {"member": "polar orthorhombic (Pca2₁), (011)", "note": "It has left its phase, as it was cut.", "r²SCAN+rVV10": 4.4, "one-shot HSE06": 5.59, "HSE06": 5.5}, {"member": "polar orthorhombic (Pca2₁), (101)", "note": "It has left its phase, as it was cut, and its middle fits the polar orthorhombic (Pca2₁) crystal.", "r²SCAN+rVV10": 4.04, "one-shot HSE06": 5.23, "HSE06": 5.12}, {"member": "polar orthorhombic (Pca2₁), (110)", "r²SCAN+rVV10": 4.04, "one-shot HSE06": 5.23, "HSE06": 5.12}, {"member": "tetragonal (P4₂/nmc), (100)", "note": "It has left its phase, as it was cut. DFT relaxed no start in that phase.", "r²SCAN+rVV10": 4.4, "one-shot HSE06": 5.59, "HSE06": 5.5}, {"member": "tetragonal (P4₂/nmc), (112)", "note": "It has left its phase, as it was cut, and its middle fits the monoclinic (P2₁/c) crystal.", "r²SCAN+rVV10": 4.27, "one-shot HSE06": 5.45, "HSE06": 5.36}], "agreement": {"margin": 0.05, "all methods": {"on_each_member's_sign": {"agree": 8, "disagree": 0}, "on_each_pair's_order": {"agree": 21, "disagree": 0, "too_close_to_tell": 7}}, "one-shot HSE06 against r²SCAN+rVV10": {"on_each_member's_sign": {"agree": 8, "disagree": 0}, "on_each_pair's_order": {"agree": 21, "disagree": 0, "too_close_to_tell": 7}, "mean_difference": 1.19, "mean_absolute_difference_as_percent_of_the_mean_size": 27.9, "mean_absolute_difference_in_changes_between_members_as_percent_of_their_mean_size": 4.6}, "HSE06 against r²SCAN+rVV10": {"on_each_member's_sign": {"agree": 8, "disagree": 0}, "on_each_pair's_order": {"agree": 21, "disagree": 0, "too_close_to_tell": 7}, "mean_difference": 1.09, "mean_absolute_difference_as_percent_of_the_mean_size": 25.5, "mean_absolute_difference_in_changes_between_members_as_percent_of_their_mean_size": 10.7}}}, {"quantity": "the crystal's ionisation energy through the film's faces, as their mean, in eV", "methods_and_checks": ["Single points, in VASP unless another code is named, on r²SCAN+rVV10 structures that the learned potential PET-MAD searched, at 0 K with static nuclei. One-shot HSE06 is HSE06's energy and levels on r²SCAN+rVV10's orbitals, without self-consistency. The crystals' ionisation energies in HSE06, one-shot or self-consistent, against 9 from photoemission on oxides and GaN: 7% off on average (our mark is 10%), and 3 are too large in size; the changes between them are 71% off (mark 50%), and 24 of 27 go the right way. This missed our marks. A search with twice the effort, from another seed, found a lower form, by over 0.02 J/m², in 0 of 40 bare films that keep their phase. The largest gain was 0.00 J/m², or 0% of their mean surface energy. The records give the forms so found, but a film with no such start may have missed as much. One-shot gaps are wider than self-consistent ones by 10% in TiO2, 32% in CeO2, and within 5% of them in our other compounds that had both."], "members": [{"member": "monoclinic (P2₁/c), (-101)", "r²SCAN+rVV10": 6.82, "one-shot HSE06": 7.56, "HSE06": 7.49}, {"member": "monoclinic (P2₁/c), (011)", "r²SCAN+rVV10": 6.46, "one-shot HSE06": 7.18, "HSE06": 7.11}, {"member": "monoclinic (P2₁/c), (110)", "r²SCAN+rVV10": 6.16, "one-shot HSE06": 6.89, "HSE06": 6.82}, {"member": "polar orthorhombic (Pca2₁), (011)", "note": "It has left its phase, as it was cut."}, {"member": "polar orthorhombic (Pca2₁), (101)", "note": "It has left its phase, as it was cut, and its middle fits the polar orthorhombic (Pca2₁) crystal."}, {"member": "polar orthorhombic (Pca2₁), (110)", "r²SCAN+rVV10": 6.17, "one-shot HSE06": 6.92, "HSE06": 6.85}, {"member": "tetragonal (P4₂/nmc), (100)", "note": "It has left its phase, as it was cut. DFT relaxed no start in that phase."}, {"member": "tetragonal (P4₂/nmc), (112)", "note": "It has left its phase, as it was cut, and its middle fits the monoclinic (P2₁/c) crystal."}], "agreement": {"margin": 0.05, "all methods": {"on_each_member's_sign": {"agree": 4, "disagree": 0}, "on_each_pair's_order": {"agree": 5, "disagree": 0, "too_close_to_tell": 1}}, "one-shot HSE06 against r²SCAN+rVV10": {"on_each_member's_sign": {"agree": 4, "disagree": 0}, "on_each_pair's_order": {"agree": 5, "disagree": 0, "too_close_to_tell": 1}, "mean_difference": 0.735, "mean_absolute_difference_as_percent_of_the_mean_size": 11.5, "mean_absolute_difference_in_changes_between_members_as_percent_of_their_mean_size": 4.4}, "HSE06 against r²SCAN+rVV10": {"on_each_member's_sign": {"agree": 4, "disagree": 0}, "on_each_pair's_order": {"agree": 5, "disagree": 0, "too_close_to_tell": 1}, "mean_difference": 0.665, "mean_absolute_difference_as_percent_of_the_mean_size": 10.4, "mean_absolute_difference_in_changes_between_members_as_percent_of_their_mean_size": 4.4}}}, {"quantity": "the mean strain of the free lattice, in per cent", "methods_and_checks": ["Single points, in VASP unless another code is named, on r²SCAN+rVV10 structures that the learned potential PET-MAD searched, at 0 K with static nuclei. One-shot HSE06 is HSE06's energy and levels on r²SCAN+rVV10's orbitals, without self-consistency. It hasn't been checked against measurements. A search with twice the effort, from another seed, found a lower form, by over 0.02 J/m², in 0 of 40 bare films that keep their phase. The largest gain was 0.00 J/m², or 0% of their mean surface energy. The records give the forms so found, but a film with no such start may have missed as much."], "members": [{"member": "monoclinic (P2₁/c), (-101)", "r²SCAN+rVV10": 0.27}, {"member": "monoclinic (P2₁/c), (011)", "r²SCAN+rVV10": -0.31}, {"member": "monoclinic (P2₁/c), (110)", "r²SCAN+rVV10": 0.15}, {"member": "polar orthorhombic (Pca2₁), (011)", "note": "It has left its phase, as it was cut.", "r²SCAN+rVV10": -1.24}, {"member": "polar orthorhombic (Pca2₁), (101)", "note": "It has left its phase, as it was cut, and its middle fits the polar orthorhombic (Pca2₁) crystal.", "r²SCAN+rVV10": 0.38}, {"member": "polar orthorhombic (Pca2₁), (110)", "r²SCAN+rVV10": 0.26}, {"member": "tetragonal (P4₂/nmc), (100)", "note": "It has left its phase, as it was cut. DFT relaxed no start in that phase.", "r²SCAN+rVV10": -0.65}, {"member": "tetragonal (P4₂/nmc), (112)", "note": "It has left its phase, as it was cut, and its middle fits the monoclinic (P2₁/c) crystal.", "r²SCAN+rVV10": -2.43}]}, {"quantity": "the vacuum's level beside the polarisation's negative face, over that beside its positive one, in eV", "methods_and_checks": ["Single points, in VASP unless another code is named, on r²SCAN+rVV10 structures that the learned potential PET-MAD searched, at 0 K with static nuclei. One-shot HSE06 is HSE06's energy and levels on r²SCAN+rVV10's orbitals, without self-consistency. It hasn't been checked against measurements. A search with twice the effort, from another seed, found a lower form, by over 0.02 J/m², in 0 of 40 bare films that keep their phase. The largest gain was 0.00 J/m², or 0% of their mean surface energy. The records give the forms so found, but a film with no such start may have missed as much."], "members": [{"member": "polar orthorhombic (Pca2₁), (011)", "note": "It has left its phase, as it was cut.", "r²SCAN+rVV10": 0.0, "r²SCAN": 0.0, "PBEsol": 0.0, "LDA": 0.0}, {"member": "polar orthorhombic (Pca2₁), (101)", "note": "It has left its phase, as it was cut, and its middle fits the polar orthorhombic (Pca2₁) crystal.", "r²SCAN+rVV10": 0.0, "r²SCAN": 0.0, "PBEsol": 0.01, "LDA": 0.01}], "agreement": {"margin": 0.05, "all methods": {"on_each_member's_sign": {"agree": 0, "disagree": 0, "too_close_to_tell": 2}, "on_each_pair's_order": {"agree": 0, "disagree": 0, "too_close_to_tell": 1}}, "r²SCAN against r²SCAN+rVV10": {"on_each_member's_sign": {"agree": 0, "disagree": 0, "too_close_to_tell": 2}, "on_each_pair's_order": {"agree": 0, "disagree": 0, "too_close_to_tell": 1}, "mean_difference": 0.0, "mean_absolute_difference_as_percent_of_the_mean_size": null, "mean_absolute_difference_in_changes_between_members_as_percent_of_their_mean_size": null}, "PBEsol against r²SCAN+rVV10": {"on_each_member's_sign": {"agree": 0, "disagree": 0, "too_close_to_tell": 2}, "on_each_pair's_order": {"agree": 0, "disagree": 0, "too_close_to_tell": 1}, "mean_difference": 0.005, "mean_absolute_difference_as_percent_of_the_mean_size": null, "mean_absolute_difference_in_changes_between_members_as_percent_of_their_mean_size": null}, "LDA against r²SCAN+rVV10": {"on_each_member's_sign": {"agree": 0, "disagree": 0, "too_close_to_tell": 2}, "on_each_pair's_order": {"agree": 0, "disagree": 0, "too_close_to_tell": 1}, "mean_difference": 0.005, "mean_absolute_difference_as_percent_of_the_mean_size": null, "mean_absolute_difference_in_changes_between_members_as_percent_of_their_mean_size": null}}}]}